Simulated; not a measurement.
{"formula": "Be2(BO3)Cl", "space_group": "R-3c", "property": "effective masses", "method": {"name": "r²SCAN without spin–orbit coupling or phonons, as the bare bands' conductivity masses, averaged over each edge's carriers at 300 K", "program": "The DFT code and BoltzTraP2 26.3.1", "known_error": "We have no test on bands as narrow as its holes', whose masses depend strongly on the functional, and whose real carriers often hop as small polarons, while in our tests the electrons' masses of 12 semiconductors were 8% off HSE06's."}, "notes": ["A carrier's mass is the harmonic mean over directions.", "The distance to the next band is the least at one k-point, among the states within 0.1 eV of the edge.", "The remaining notes are on the crystal's structure and ground state.", "The gap in r²SCAN is typically 20 to 30% too narrow, by our tests."], "values": {"electron_mass_mₑ": 0.52, "electron_masses_by_direction_mₑ": {"in the ab plane": 0.52, "along c": 0.5}, "electron_density_of_states_mass_mₑ": 0.51, "effective_density_of_conduction_states_at_300_K_per_cm3": 9.2e+18, "conduction_bottom_at": "Γ", "distance_to_the_next_conduction_band_eV": 0.44, "hole_mass_mₑ": 3.2, "hole_masses_by_direction_mₑ": {"in the ab plane": 4.0, "along c": 2.4}, "hole_density_of_states_mass_mₑ": 6.0, "effective_density_of_valence_states_at_300_K_per_cm3": 3.7e+20, "valence_top_at": "Γ", "distance_to_the_next_valence_band_eV": 0.0}, "structure": {"cell": {"a": 4.432, "c": 31.105}, "sites": [["Be", "12c", 0, 0, 0.0684], ["B", "6a", 0, 0, 0.25], ["O", "18e", 0.3092, 0, 0.25], ["Cl", "6b", 0, 0, 0]], "relaxed_in": "r²SCAN", "starting_structure": "a calculated one, made by putting other elements into a structure from the Materials Project or the Crystallography Open Database and relaxing it with the learned potential PET-OMat"}, "ground_state": {"method": "r²SCAN", "program": "dft", "energy_above_hull_meV_per_atom": 0, "magnetic_order": "none"}, "notes_on_the_results": {"notes": ["Two bands meet at the valence top, to within 5 meV."]}, "run_times": {"this_property": ["r²SCAN single point with band energies (14 atoms, 50 k-points, bands at 48 k-points): 7 s on 4 vCPUs (AMD EPYC).", "r²SCAN single point with band energies, 4 runs (14 atoms, 50 k-points): from 6 s (bands at 253 k-points) to 9 s (bands at 320 k-points) on 16 vCPUs, summing to 31 s.", "BoltzTraP2, band interpolation and Boltzmann transport (14 atoms, 5 bands, 406 irreducible k-points): 8 s on 4 vCPUs (AMD EPYC).", "Together these used 9.3 vCPU-minutes."]}}